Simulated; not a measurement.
{"series": "Pairs of an interstitial H with a defect on a site of Ga in zinc-blende GaAs, at the charge +2", "what_changes": "the partner", "about": "These values are gathered from the members' own records, and the series may have further members that aren't given here. A pair of members is compared in the methods that have both. The methods disagree on it if two put it in opposite orders, each by more than any stated margin, and it's otherwise too close to tell if one is within that margin. Signs are counted likewise. A percentage is null where the mean size is within the margin. Agreement between methods doesn't show that they're right.", "quantities": [{"quantity": "the relaxation volume with the Fermi level tied to the conduction band's edge, in Å³", "methods_and_checks": ["Plane-wave PAW DFT, from supercells' stresses, with each method on its own lattice. Against measurements, and as a share of their mean size, HSE06 missed the volumes of 12 dopants in Si, Ge, GaAs and diamond by 20% on average, the pressure shifts of 16 levels in Si, Ge, GaAs and InP by 19%, and the traceless dipoles of 6 defects in Si and diamond by 26%, with every clear sign right. Most of those levels' shifts are largely the band's own. No other host was checked, and so no oxide or nitride."], "members": [{"member": "Si on a site of Ga", "note": "In the search this pair lay above its separated parts at every Fermi level, so it isn't bound, and would last only while they can't move.", "HSE06": 49.7, "DD-r²SCAN": 48.6, "r²SCAN": 48.1}, {"member": "Sn on a site of Ga", "note": "In the search this pair lay above its separated parts at every Fermi level, so it isn't bound, and would last only while they can't move.", "HSE06": 63.9, "DD-r²SCAN": 62.7, "r²SCAN": 62.4}], "agreement": {"margin": 0.7, "all methods": {"on_each_member's_sign": {"agree": 2, "disagree": 0}, "on_each_pair's_order": {"agree": 1, "disagree": 0}}, "DD-r²SCAN against HSE06": {"on_each_member's_sign": {"agree": 2, "disagree": 0}, "on_each_pair's_order": {"agree": 1, "disagree": 0}, "mean_difference": -1.15, "mean_absolute_difference_as_percent_of_the_mean_size": 2.0, "mean_absolute_difference_in_changes_between_members_as_percent_of_their_mean_size": 0.7}, "r²SCAN against HSE06": {"on_each_member's_sign": {"agree": 2, "disagree": 0}, "on_each_pair's_order": {"agree": 1, "disagree": 0}, "mean_difference": -1.55, "mean_absolute_difference_as_percent_of_the_mean_size": 2.7, "mean_absolute_difference_in_changes_between_members_as_percent_of_their_mean_size": 0.7}}}]}